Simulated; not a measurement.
{"formula": "AgGaSe2", "space_group": "I-42d", "property": "the elastic constants, and the bulk, shear and Young's moduli", "method": {"name": "small strains, starting from the crystal as relaxed in rev-vdW-DF2", "program": "VASP 6.6.1", "run_in": "rev-vdW-DF2", "as_run": ["VASP strained the relaxed crystal, in rev-vdW-DF2."], "in_general": "The cell is strained slightly along each independent direction, its atoms are relaxed, and the elastic constants are read from the stresses, in the ground state's own method and magnetic order. The moduli are Hill's means for a dense polycrystal at 0 K. They say how a perfect crystal gives at first, and nothing of when it yields or breaks. Our DFT code, VASP or ABINIT gives the forces and stresses, and our own scripts fit the constants to them. Outside our DFT code they also relax the atoms, and they correct VASP's stress for its cutoff."}, "notes": ["VASP strained the relaxed crystal, in rev-vdW-DF2."], "structure": {"cell": {"a": 6.003, "c": 11.179}, "sites": [["Ag", "4a", 0, 0, 0], ["Ga", "4b", 0, 0, 0.5], ["Se", "8d", 0.2768, 0.25, 0.125]], "relaxed_in": "rev-vdW-DF2", "starting_structure": "a measured one from the Crystallography Open Database"}, "values": {"bulk_modulus_in_GPa": 54, "shear_modulus_in_GPa": 15, "Young's_modulus_in_GPa": 41}, "notes_on_the_results": {"notes": ["Elastic constants in GPa (atoms relaxed under strains of about 1%, x along a and y in the plane of a and b): C₁₁ = 70.6, C₁₂ = 47.6, C₁₃ = 47.0, C₃₃ = 62.9, C₄₄ = 16.6, C₆₆ = 24.9.", "A polycrystal, by Hill's mean: bulk modulus 54.0 GPa, shear modulus 14.9 GPa, Young's modulus 41.0 GPa, Poisson's ratio 0.37."]}, "run_times": {"this_calculation": ["The learned potential PET-OMat, finite-difference Hessian to precondition DFT's relaxation, 5 runs (8 atoms): 7 to 9 s each on 4 vCPUs (AMD EPYC), summing to 42 s.", "VASP, rev-vdW-DF2 relaxation in a fixed cell for the elastic constants, 5 runs (8 atoms, 11×11×11 k-mesh): from 5.4 min (2 steps) to 44 min (4 steps) on 16 vCPUs (AMD EPYC), summing to 1.9 h.", "VASP, rev-vdW-DF2 single point for the elastic constants (8 atoms, 11×11×11 k-mesh): 3.6 min on 16 vCPUs (AMD EPYC).", "Together these used 31 vCPU-hours."]}}